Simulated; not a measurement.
{"formula": "Pb2CdPtO6", "space_group": "Cmmm", "property": "electric field gradients and quadrupole couplings", "method": {"name": "r²SCAN", "program": "dft", "known_error": "In our tests on 74 crystals, none a known magnet or with a U, 83 quadrupole couplings lay typically 10% from the measured ones, but small ones can be far off, and in four salts with nearly degenerate d orbitals Fe's Mössbauer splittings were mostly 1.6 to 3 times too large."}, "notes": ["The gradients are for atoms at rest. Vzz is the tensor's principal value of largest size. A coupling is the size of eQVzz/h, for the isotope's tabulated quadrupole moment Q (Stone, IAEA, INDC(NDS)-0833, 2021). A site's number counts its element's sites in the structure's order.", "Spin–orbit coupling is left out, which can move the gradients at and beside Pb and Pt. In our tests it moved some heavy elements' by next to nothing, and Bi's in Bi₂Se₃ by over half.", "We haven't compared a gradient at Pb with measurement, so the known error doesn't cover it.", "The gradients are those of the magnetic state, whose order, uneven filling of the orbitals or slight distortion can give a site a gradient or an asymmetry that the structure's symmetry forbids. Where it makes a site's atoms differ, the largest is given. An NQR line leaves out the hyperfine field of that order, which would split it.", "The remaining notes are on the crystal's structure and ground state.", "Without a U, r²SCAN can turn an insulating oxide or halide with moments into a metal.", "r²SCAN can give a metal moments that are too large, or that the real one lacks, and can choose the wrong order."], "caution": "Some of these results are doubtful; see the notes after them.", "structure": {"cell": {"a": 7.663, "b": 10.596, "c": 3.439}, "sites": [["Pb", "4e", 0.25, 0.25, 0], ["Cd", "2c", 0.5, 0, 0.5], ["Pt", "2d", 0, 0, 0.5], ["O", "4i", 0, 0.3519, 0], ["O", "8q", 0.1931, 0.1244, 0.5]], "relaxed_in": "r²SCAN", "starting_structure": "a calculated one, made by putting other elements into a structure from the Materials Project or the Crystallography Open Database and relaxing it with the learned potential PET-OMat"}, "values": {"sites": {"Pb": {"Vzz_1e21_V_per_m2": 19.4, "asymmetry": 0.12}, "Cd": {"Vzz_1e21_V_per_m2": 11.8, "asymmetry": 0.04}, "Pt": {"Vzz_1e21_V_per_m2": null}, "O1": {"Vzz_1e21_V_per_m2": -7.11, "asymmetry": 0.76, "Vzz_axis": "along c", "isotope": "17O", "quadrupole_coupling_size_MHz": 4.4, "highest_NQR_line_MHz": 1.21}, "O2": {"Vzz_1e21_V_per_m2": -8.93, "asymmetry": 0.14, "Vzz_axis": "at 81° to its shortest bond (to Pt)", "isotope": "17O", "quadrupole_coupling_size_MHz": 5.53, "highest_NQR_line_MHz": 1.65}}}, "ground_state": {"method": "r²SCAN", "program": "dft", "energy_above_hull_meV_per_atom": 62, "magnetic_order": "ferromagnetic", "kind_of_order_is_decided_in_this_method": false}, "notes_on_the_results": {"notes": ["In 10²¹ V/m², Vzz comes out as +12.4 (asymmetry 0.35) at Pt. That isn't given as a value, since it's what is left of large parts that cancel, on which our codes have disagreed.", "By Löwdin's projections, O1's p orbital along the axis of Vzz holds 1.82 electrons, and the two across it 1.62 each on average; O2's p orbital along the axis of Vzz holds 1.82 electrons, and the two across it 1.57 each on average. These counts move charge from anions to cations, so they compare only between sites with like neighbours, and to about 0.03 electron. In our tests such counts followed large changes of a gradient, but not always those of about 10%.", "At Pb and Cd, a coarser mesh of k-points may change the gradient by up to a quarter, or by 0.04 × 10²¹ V/m² where it is small.", "The remaining notes are on the crystal's structure and ground state.", "The magnetic order is undecided, since the lowest states are too close to rank with confidence.", "Spin–orbit coupling takes the ground state's density of states at the Fermi level from 0.12 to 0.14 per eV per atom."]}, "run_times": {"this_property": ["r²SCAN single point with electric field gradients, 2 runs (10 atoms, spin-polarised): 49 s (1,344 k-points) and 2.4 min (2,880 k-points) on 16 vCPUs (Intel Xeon).", "r²SCAN single point (10 atoms, 660 k-points, spin-polarised): 46 s on 16 vCPUs (Intel Xeon).", "Together these used 63 vCPU-minutes."]}}